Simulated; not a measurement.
{"formula": "BaSrZnS3", "space_group": "Pnma", "property": "spin–orbit splittings at the band edges", "method": {"name": "r²SCAN with spin–orbit coupling", "program": "dft", "known_error": "In our tests on 11 semiconductors with no atom heavier than tellurium, r²SCAN's split-off energies were typically 5% under the measured ones (in Carrier and Wei, arXiv:cond-mat/0403409), while its gaps are usually too narrow, and its spin splittings have had only one test against measurement (Sakano et al., arXiv:1205.3005)."}, "notes": ["The bands, and so the gap, were made self-consistent with spin–orbit coupling, with no atom moved.", "The crystal has an inversion, which with time reversal keeps every level twofold, so no band's spins are split.", "The remaining notes are on the crystal's structure and ground state.", "The gap in r²SCAN+rVV10 is typically 20 to 30% too narrow, by our tests."], "values": {"r²SCAN_gap_without_the_coupling_eV": 2.58, "r²SCAN_gap_with_the_coupling_eV": 2.56, "valence_top_at": "Γ", "conduction_bottom_at": "Γ", "valence_spin_splitting_meV": 0, "valence_spin_splitting_coefficient_α_eV_Å": 0, "conduction_spin_splitting_meV": 0, "conduction_spin_splitting_coefficient_α_eV_Å": 0}, "structure": {"cell": {"a": 8.599, "b": 4.082, "c": 16.962}, "sites": [["Ba", "4c", 0.2411, 0.25, 0.0429], ["Sr", "4c", 0.078, 0.25, 0.7822], ["Zn", "4c", 0.1342, 0.25, 0.3636], ["S", "4c", 0.1827, 0.25, 0.2285], ["S", "4c", 0.3788, 0.25, 0.4207], ["S", "4c", 0.4981, 0.25, 0.897]], "relaxed_in": "r²SCAN+rVV10", "starting_structure": "a calculated one from the Open Quantum Materials Database"}, "ground_state": {"method": "r²SCAN+rVV10", "program": "dft", "energy_above_hull_meV_per_atom": 8, "magnetic_order": "none"}, "notes_on_the_results": {"notes": ["Without the coupling, neither edge is a threefold level that lies clear of the other bands, so no split-off energy is given."]}, "run_times": {"this_property": ["r²SCAN single point (24 atoms, 16 k-points): 18 s on 4 vCPUs (AMD EPYC).", "r²SCAN single point (24 atoms, 80 k-points): 15 s on 16 vCPUs (AMD EPYC).", "r²SCAN single point with band energies (24 atoms, 16 k-points, bands at 42 k-points): 20 s on 16 vCPUs (AMD EPYC).", "r²SCAN single point with band energies (24 atoms, 16 k-points, bands at 4 k-points): 18 s on 4 vCPUs (AMD EPYC).", "r²SCAN+SOC single point with band energies (24 atoms, 16 k-points, with a search for the band edges over many further k-points): 35 s on 16 vCPUs (AMD EPYC).", "Together these used 21 vCPU-minutes."]}}